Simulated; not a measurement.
{"formula": "Hf(SO4)2", "space_group": "Pnma", "property": "spin–orbit splittings at the band edges", "method": {"name": "r²SCAN with spin–orbit coupling", "program": "dft", "known_error": "In our tests on 11 semiconductors with no atom heavier than tellurium, r²SCAN's split-off energies were typically 5% under the measured ones (in Carrier and Wei, arXiv:cond-mat/0403409), while its gaps are usually too narrow, and its spin splittings have had only one test against measurement (Sakano et al., arXiv:1205.3005)."}, "notes": ["The bands, and so the gap, were made self-consistent with spin–orbit coupling, with no atom moved.", "The crystal has an inversion, which with time reversal keeps every level twofold, so no band's spins are split.", "Coordinates of k are in the reciprocal axes of the conventional cell.", "The remaining notes are on the crystal's structure and ground state.", "The gap in r²SCAN is typically 20 to 30% too narrow, by our tests."], "values": {"r²SCAN_gap_without_the_coupling_eV": 4.98, "r²SCAN_gap_with_the_coupling_eV": 4.96, "valence_top_at": "near k = (0, 0, 0.17)", "conduction_bottom_at": "near k = (0.33, 0, 0)", "valence_spin_splitting_meV": 0, "valence_spin_splitting_coefficient_α_eV_Å": 0, "conduction_spin_splitting_meV": 0, "conduction_spin_splitting_coefficient_α_eV_Å": 0}, "structure": {"cell": {"a": 8.594, "b": 5.447, "c": 10.913}, "sites": [["Hf", "4c", 0.2448, 0.25, 0.1036], ["S", "4c", 0.1467, 0.25, 0.4072], ["S", "4c", 0.4986, 0.25, 0.6554], ["O", "4c", 0.07, 0.25, 0.9677], ["O", "4c", 0.1077, 0.25, 0.746], ["O", "4c", 0.2612, 0.25, 0.307], ["O", "4c", 0.4869, 0.25, 0.1428], ["O", "8d", 0.1057, 0.5327, 0.1621], ["O", "8d", 0.1674, 0.0287, 0.4825]], "relaxed_in": "r²SCAN", "starting_structure": "a calculated one from the Materials Cloud three-dimensional crystals database, as copied in the data set Massive Atomic Diversity"}, "ground_state": {"method": "r²SCAN", "program": "dft", "energy_above_hull_meV_per_atom": 0, "magnetic_order": "none"}, "notes_on_the_results": {"notes": ["Without the coupling, neither edge is a threefold level that lies clear of the other bands, so no split-off energy is given."]}, "run_times": {"this_property": ["r²SCAN+SOC single point with band energies (44 atoms, 24 k-points, with a search for the band edges over many further k-points): 47 s on 16 vCPUs (AMD EPYC)."]}}